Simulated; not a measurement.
{"series": "Scattering at TiSi2(010), ending in Si that lies 0.72 Å above the next layer, of Ti, under a thin layer or a sheet", "what_changes": "the layer", "about": "These values are gathered from the members' own records, and the series may have further members that aren't given here. A pair of members is compared in the methods that have both. The methods disagree on it if two put it in opposite orders, each by more than any stated margin, and it's otherwise too close to tell if one is within that margin. Signs are counted likewise. A percentage is null where the mean size is within the margin. Agreement between methods doesn't show that they're right.", "quantities": [{"quantity": "drift_lost", "methods_and_checks": ["Plane-wave PAW DFT in the DFT code gave the probabilities with which the face reflects each Bloch state at the Fermi level of a half-infinite crystal into each other one. Boltzmann's equation then gave what that costs a current along the face, with the crystal's own band velocities and one mean free path for all states. Nothing is fitted. Structures were relaxed in r²SCAN (with rVV10 under a sheet), in cells about 1 nm wide, but for steps and ordered layers. A learned potential first relaxed any defects and roughness, and annealed or melted any cover that was laid at random, which may have ordered. All methods share those structures. Faces and their endings were chosen by their geometry, and not by their energies. drift_lost is 0 for a face that keeps every electron's velocity along it, and 1 for a diffuse one, and it passes 1 where electrons are turned back. One minus it is the specularity that gives a thick film the same resistivity under Fuchs' boundary condition on this crystal's own Fermi surface. That isn't the one that the free-electron formula would fit, nor the share that keeps its wavevector. The added resistivity times the thickness is for one such face on a film that is much thicker than the mean free path, and doesn't depend on that path. Both are means over the current's directions in the face, unless one is named. A point defect's cross-section is the rise in drift_lost over the flat bare face's, times the area for each defect. The atoms are frozen. Left out are roughness on scales beyond the cell, any conduction by surface states or by a covering layer itself, collisions while an electron lingers at the face, and a thin film's own quantised bands. This method missed its lab check. The main method differed from 14 measured rises in resistivity of thin single-crystal films, of 6 elemental metals, by a factor of 1.8 on average (all too low), with a guessed roughness or cover and the other face diffuse. In the one magnet it was over fourfold too low. It differed from 12 measured effects of covering or roughening a face by a factor of 2.0 on average, and on differences between one metal's covers did hardly better than predicting none. Nearly all of those measurements are from one laboratory. No compound has a firm check. Earlier calculations of scattering at faces missed too. For adsorbates in eight small cells, a cutoff of 570 eV, a thicker slab and a denser self-consistent mesh each moved drift_lost by at most 1.5%, four times the summed k-points by at most 3% (but one bare face's by 7%), and a deeper and finer relaxation by at most 6%. Cells 1.5 times as wide moved it by at most 3% for four rough faces and by +13% for an oxidised one, and raised four lone adsorbates' cross-sections by 0 to 23%. A smearing of 0.2 eV can itself change a face's reflections. Quantum wave packets, in tight-binding models fitted to DFT, were run on wide unrelaxed films 4 to 10 nm thick, with a lifetime of 15 fs. Their rise over the bulk's resistivity was the following multiple of this model's for the same finite film: 1.07 to 1.4 for rough Cu(111) and Cu(100), 1.4 to 1.6 for rough Rh(111), 1.6 to 2.4 for rough Mo(100), 0.8 to 0.9 for flat Cu(111), 1.2 to 1.3 for flat Rh(111), and 1.6 to 1.9 for flat Mo(100). On flat Cu(100) they gave a rise of 2 to 4%, where this model gives under 0.5%."], "members": [{"member": "flat and bare", "note": "In this cell the flat bare face is reconstructed, with 4 of its atoms over 0.8 Å from any of the crystal's sites. It may differ in another cell or when warm.", "r²SCAN": 0.432, "PBEsol": 0.422, "LAK": 0.446}, {"member": "a thin quenched layer of Al2O3", "note": "In this cell the flat bare face is reconstructed, with 4 of its atoms over 0.8 Å from any of the crystal's sites. It may differ in another cell or when warm.", "r²SCAN": 0.823, "PBEsol": 0.822, "LAK": 0.836}, {"member": "a thin quenched layer of SiO2", "note": "In this cell the flat bare face is reconstructed, with 4 of its atoms over 0.8 Å from any of the crystal's sites. It may differ in another cell or when warm.", "r²SCAN": 0.787, "PBEsol": 0.785, "LAK": 0.798}, {"member": "a thin quenched layer of TiN", "note": "In this cell the flat bare face is reconstructed, with 4 of its atoms over 0.8 Å from any of the crystal's sites. It may differ in another cell or when warm. So thin a layer of TiN can crystallise as it cools, and its scattering then hangs on how its count of atoms fits the cell.", "r²SCAN": 0.801, "PBEsol": 0.799, "LAK": 0.815}], "agreement": {"margin": 0.02, "all methods": {"on_each_member's_sign": {"agree": 4, "disagree": 0}, "on_each_pair's_order": {"agree": 5, "disagree": 0, "too_close_to_tell": 1}}, "PBEsol against r²SCAN": {"on_each_member's_sign": {"agree": 4, "disagree": 0}, "on_each_pair's_order": {"agree": 5, "disagree": 0, "too_close_to_tell": 1}, "mean_difference": -0.00375, "mean_absolute_difference_as_percent_of_the_mean_size": 0.5, "mean_absolute_difference_in_changes_between_members_as_percent_of_their_mean_size": 2.3}, "LAK against r²SCAN": {"on_each_member's_sign": {"agree": 4, "disagree": 0}, "on_each_pair's_order": {"agree": 5, "disagree": 0, "too_close_to_tell": 1}, "mean_difference": 0.013, "mean_absolute_difference_as_percent_of_the_mean_size": 1.8, "mean_absolute_difference_in_changes_between_members_as_percent_of_their_mean_size": 0.8}}}]}